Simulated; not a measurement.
{"formula": "NiV2S4", "space_group": "C2/m", "property": "surface energy and work function", "of": {"face": "(4 0 -1)", "termination": "half a plane of NiS2, with V at 0.73 Å beneath it as cut"}, "method": {"name": "r²SCAN on a slab", "program": "dft", "known_error": "In our r²SCAN tests on four faces of Fe and Ni, work functions were 0.25 to 1.0 eV too low, and Fe's mean surface energy matched measurement; other magnets' are untested."}, "notes": ["The slab was started in the crystal's magnetic order, and no other was tried at the face.", "The surface stress is rough: in our test on one face of a metal, it went from 0.8 to 1.9 N/m with the mesh and the thickness.", "The moments are sizes, for each element's outermost atoms, however deep those lie. Each is within a sphere whose radius is about 0.4 of its atom's shortest bond, so a change in that bond at the face changes the value by that alone.", "The cut leaves half of one plane on each side, and a face that ends in a whole plane can have very different values.", "The cut breaks 8.2 Ni–S (2.38 to 2.44 Å), 5.5 V–S (2.45 Å) and 2.7 Ni–V (2.95 Å) bonds per nm², for the two new faces together.", "The slab is bare and stoichiometric. A learned potential (PET-OMat) chose its cut and starting positions, from which r²SCAN relaxed it. A reconstruction may have been missed, and no other thickness was tried.", "The remaining notes are on the crystal's structure and ground state.", "Without a U, r²SCAN can turn an insulating sulfide or selenide with moments into a metal, as r²SCAN did GaV₄S₈ in our tests, though most such metals had no gap in HSE06 either.", "r²SCAN can give a metal moments that are too large, or that the real one lacks, and can choose the wrong order."], "structure": {"cell": {"a": 12.39, "b": 3.44, "c": 5.863, "beta": 115.76}, "sites": [["Ni", "2a", 0, 0, 0], ["V", "4i", 0.2623, 0, 0.2965], ["S", "4i", 0.1158, 0, 0.4477], ["S", "4i", 0.3655, 0, 0.0216]], "relaxed_in": "r²SCAN", "starting_structure": "a calculated one from the Materials Project", "slab": {"atoms": 56, "thickness_A": 12.3, "surface_cell": {"a": 6.88, "b": 10.76, "gamma": 80.8}}}, "values": {"surface_energy_J_per_m2": 0.65, "work_function_eV": 4.89, "tensile_surface_stress_averaged_over_directions_N_per_m": 0.8, "outer_atoms_move_out_from_slab_middle_A": {"Ni": -0.44, "S": 0.01}, "moment_within_spheres_of_topmost_atoms_μB": {"Ni": 0.95, "V": 1.33}, "their_moment_within_spheres_in_the_crystal_μB": {"Ni": 1.24, "V": 1.57}}, "ground_state": {"method": "r²SCAN", "program": "dft", "energy_above_hull_meV_per_atom": 10, "magnetic_order": "ferrimagnetic"}, "notes_on_the_results": {"notes": ["Another cut of this face gives 0.62 J/m²."]}, "run_times": {"this_property": ["The learned potential PET-OMat, first guess at the structure, which DFT may not use (7 atoms): 11 s on 4 vCPUs (AMD EPYC).", "The learned potential PET-OMat, screening and relaxations of candidate slabs, 3 runs (at most 96 atoms): from 32 s (1 face) to 3.8 min (15 faces) on 16 vCPUs, summing to 5.6 min.", "r²SCAN relaxation in a fixed cell, 5 runs (spin-polarised, cell with vacuum): from 32 s (14 atoms, 66 k-points, 5 steps) to 3.4 min (56 atoms, 24 k-points, 6 steps) on 16 vCPUs (AMD EPYC), summing to 7.8 min.", "r²SCAN single point, 10 runs (spin-polarised): from 36 s (7 atoms, 1,872 k-points) to 2.9 min (56 atoms, 48 k-points, cell with vacuum) on 16 vCPUs (AMD EPYC), summing to 12 min.", "Together these used 6.9 vCPU-hours.", "These runs were for 5 cuts of its faces together."]}}